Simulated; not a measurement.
{"material": "FeB₄ on O-terminated diamond(001)", "family": "contacts to diamond", "design": {"semiconductor": "diamond", "face": "(001)", "contact": "FeB4", "termination": "O"}, "name": "FeB₄ on O-terminated diamond(001)", "semiconductor": "diamond", "semiconductor_face": "(001)", "contact": "FeB4", "contact_structure": "relaxed from COD 1512396", "contact_space_group": "Pnnm", "spin": "none, so any magnetic order is left out", "terminating_element": "O", "segregated_element": null, "method": "Periodic cells of alternating semiconductor and contact, each with two interfaces and its own orientation of the contact, which takes the strain. The learned potential PET-MAD chose each cell's endings and arrangement. Our DFT code then relaxed all but the semiconductor's middle in r²SCAN (PAW, 480 eV). A barrier joins r²SCAN's Fermi level to the bulk's HSE06 band edges through the electrostatic potential in that middle, with spin–orbit coupling in the valence edge. It and the interface energy are means of the cell's two interfaces. The interface energy is against the bulk semiconductor and the strained contact, whose strain energy is the learned potential's, at the chemical potentials given, which are in the middle of any range that is left free, and against the pure element for any added atoms. That with no reservoir has each cell at the potentials that favour it least, of those that the two crystals allow. A relaxation has settled once its forces are under 0.12 eV/Å and the next step promises under 0.03 eV, or once they are under 0.35 eV/Å and two steps have gained under 0.03 eV.", "check_against_measurements": {"summary": "This method failed its comparison with measurements on such contacts. Against published hole barriers of 38 contacts on bare or terminated diamond, it was 0.62 eV off (root mean square), and 0.31 eV too high on average. The difference between two contacts or terminations was 0.66 eV off, which ties with the 0.67 eV of predicting none. Compounds and interface energies are unchecked. That comparison came before terminated faces were made to keep their order, and a rerun of most of those cases was no better. The calculated gap is 5.30 eV, against a measured 5.47 (as quoted by Baumann and Nemanich, Journal of Applied Physics 83, 2072, 1998). So these values are this method's, and aren't known to be a real contact's.", "properties": {}}, "notes": ["with one cell, the barrier is that of the arrangement found, and another search could give a different one", "the interface energy includes the added atoms' binding, against their own gas or crystal, so it can be negative", "every interface is clean and at 0 K; the search lets the outer 3 to 4 Å of each crystal mix, which for a reactive metal can take up most or all of the contact, as that may be only 11 Å thick", "the search is short and can miss the lowest arrangement, and the barriers have no image lowering or band bending", "the k-mesh is shifted to leave out the zone's centre, so states at a band's very edge aren't sampled; a negative barrier means that the Fermi level lies in the band, and its size is rough", "VASP supplied the band edges' small steps from the k-mesh to the true extrema, and the spin–orbit shift", "each face has one terminating atom for each of its outer atoms, and the search favoured arrangements that keep that layer on it under the contact"], "electron_barrier_eV": 2.87, "hole_barrier_eV": 2.43, "hse06_band_gap_eV": 5.3, "interface_energy_J_per_m2": -0.82, "interface_energy_with_no_reservoir_J_per_m2": -0.81, "values_are": "means over the cells", "cells_without_a_result": 0, "barrier_standard_error_eV": 0.52, "barrier_standard_error_is": "from the 0.52 eV by which such a contact's cells usually scatter", "chemical_potentials_against_the_elements_eV": {"C": 0.0, "Fe": -0.23, "B": -0.06}, "cells": [{"contact_face": "(101)", "contact_strains_percent": [1.7, -1.4], "area_angstrom2": 57.1, "formula": "C153B79Fe20O18", "electron_barrier_eV": 2.87, "hole_barrier_eV": 2.43, "interface_energy_J_per_m2": -0.82, "k_mesh": [4, 4, 1], "largest_force_eV_per_angstrom": 0.182, "relaxation_settled": true, "thickest_mixed_layer_angstrom": 0.0, "contact_atoms": 99, "contact_atoms_over_3.6_angstrom_from_the_semiconductors": 90, "structure_from_the_learned_potential": {"lattice_angstrom": [[7.553, 0.0, 0.0], [0.0, 7.553, 0.0], [0.67, -0.831, 31.14]], "species": ["Fe", "Fe", "Fe", "Fe", "B", "B", "B", "B", "B", "B", "B", "B", "B", "B", "B", "B", "B", "B", "Fe", "B", "Fe", "B", "Fe", "Fe", "B", "B", "B", "B", "B", "B", "B", "O", "O", "O", "O", "O", "O", "O", "O", "O", "C", "C", "C", "C", "C", "C", "C", "C", "C", "C", "C", "C", "C", "C", "C", "C", "C", "C", "C", "C", "C", "C", "C", "C", "C", "C", "C", "C", "C", "C", "C", "C", "C", "C", "C", "C", "C", "C", "C", "C", "C", "C", "C", "C", "C", "C", "C", "C", "C", "C", "C", "C", "C", "C", "C", "C", "C", "C", "C", "C", "C", "C", "C", "C", "C", "C", "C", "C", "C", "C", "C", "C", "C", "C", "C", "C", "C", "C", "C", "C", "C", "C", "C", "C", "C", "C", "C", "C", "C", "C", "C", "C", "C", "C", "C", "C", "C", "C", "C", "C", "C", "C", "C", "C", "C", "C", "C", "C", "C", "C", "C", "C", "C", "C", "C", "C", "C", "C", "C", "C", "C", "C", "C", "C", "C", "C", "C", "C", "C", "C", "C", "C", "C", "C", "C", "C", "C", "C", "C", "C", "C", "C", "C", "C", "C", "C", "C", "C", "C", "C", "C", "C", "C", "O", "O", "O", "O", "O", "O", "O", "O", "O", "B", "B", "B", "B", "B", "B", "B", "B", "Fe", "B", "Fe", "Fe", "Fe", "B", "B", "B", "B", "B", "B", "B", "B", "B", "B", "B", "B", "B", "B", "B", "Fe", "Fe", "Fe", "Fe", "B", "B", "B", "B", "B", "B", "B", "B", "B", "B", "B", "B", "B", "B", "B", "B", "Fe", "Fe", "Fe", "Fe", "B", "B", "B", "B", "B", "B", "B", "B", "B", "B", "B", "B", "B", "B", "B", "B"], "cartesian_positions_angstrom": [[5.418, 3.044, -12.809], [1.656, 3.048, -12.786], [1.638, 6.802, -12.764], [5.411, 6.818, -12.757], [7.33, 0.239, -12.444], [2.617, 1.176, -12.42], [6.395, 4.974, -12.421], [3.564, 4.002, -12.394], [7.371, 3.538, -12.24], [5.898, 1.218, -12.162], [2.156, 4.978, -12.149], [3.582, 7.303, -12.141], [0.634, 7.197, -10.901], [6.045, 5.888, -10.826], [2.044, 2.147, -10.814], [4.467, 3.533, -10.767], [4.574, 6.795, -10.692], [1.678, 5.886, -10.673], [6.402, 3.973, -10.67], [0.64, 3.12, -10.631], [6.439, 0.345, -10.555], [5.419, 2.101, -10.537], [2.614, 4.028, -10.511], [2.667, 0.336, -10.505], [0.639, 1.272, -10.26], [3.65, 2.098, -10.133], [4.762, 5.066, -9.914], [0.326, 4.958, -9.746], [4.574, 0.616, -9.613], [6.899, 2.228, -9.576], [2.279, 6.134, -9.1], [2.108, 7.348, -8.463], [4.994, 4.978, -8.408], [0.051, 5.144, -8.385], [2.565, 5.03, -8.321], [4.475, 0.119, -8.255], [6.743, 2.539, -8.151], [1.394, 2.52, -7.894], [6.693, 7.534, -7.877], [3.744, 2.546, -7.815], [5.331, 0.047, -7.237], [0.138, 2.509, -7.159], [5.04, 5.051, -7.165], [1.932, 7.51, -7.092], [0.456, 5.048, -7.068], [2.466, 2.512, -7.034], [2.075, 5.024, -7.012], [4.814, 2.53, -7.004], [0.224, 7.547, -6.912], [5.099, 6.321, -6.351], [5.045, 3.794, -6.297], [5.109, 1.273, -6.283], [0.067, 3.773, -6.254], [2.456, 1.227, -6.255], [2.403, 6.29, -6.231], [2.474, 3.778, -6.188], [0.052, 1.277, -6.17], [0.084, 6.279, -6.147], [3.766, 6.316, -5.427], [6.316, 3.785, -5.393], [3.767, 1.205, -5.399], [3.758, 3.805, -5.35], [6.319, 6.27, -5.362], [6.314, 1.289, -5.342], [1.255, 3.743, -5.281], [1.269, 1.28, -5.28], [1.261, 6.283, -5.23], [3.779, 7.545, -4.483], [3.776, 5.052, -4.479], [3.775, 2.505, -4.48], [6.29, 5.03, -4.467], [6.295, 2.529, -4.462], [6.295, -0.001, -4.466], [1.263, 2.512, -4.409], [1.262, 5.023, -4.403], [1.262, 0.003, -4.405], [0.0, 0.0, -3.561], [0.0, 2.518, -3.561], [0.0, 5.036, -3.561], [2.518, 0.0, -3.561], [2.518, 2.518, -3.561], [2.518, 5.036, -3.561], [5.036, 0.0, -3.561], [5.036, 2.518, -3.561], [5.036, 5.036, -3.561], [0.0, 1.259, -2.67], [0.0, 3.777, -2.67], [0.0, 6.294, -2.67], [2.518, 1.259, -2.67], [2.518, 3.777, -2.67], [2.518, 6.294, -2.67], [5.036, 1.259, -2.67], [5.036, 3.777, -2.67], [5.036, 6.294, -2.67], [1.259, 6.294, -1.78], [1.259, 1.259, -1.78], [1.259, 3.777, -1.78], [3.777, 6.294, -1.78], [3.777, 1.259, -1.78], [3.777, 3.777, -1.78], [6.294, 6.294, -1.78], [6.294, 1.259, -1.78], [6.294, 3.777, -1.78], [1.259, 7.553, -0.89], [1.259, 2.518, -0.89], [1.259, 5.036, -0.89], [3.777, 7.553, -0.89], [3.777, 2.518, -0.89], [3.777, 5.036, -0.89], [6.294, 7.553, -0.89], [6.294, 2.518, -0.89], [6.294, 5.036, -0.89], [2.518, 5.036, 0.0], [2.518, 0.0, 0.0], [2.518, 2.518, 0.0], [5.036, 5.036, 0.0], [5.036, 0.0, 0.0], [5.036, 2.518, 0.0], [7.553, 5.036, 0.0], [7.553, 0.0, 0.0], [7.553, 2.518, 0.0], [2.518, 6.294, 0.89], [2.518, 1.259, 0.89], [2.518, 3.777, 0.89], [5.036, 6.294, 0.89], [5.036, 1.259, 0.89], [5.036, 3.777, 0.89], [7.553, 6.294, 0.89], [7.553, 1.259, 0.89], [7.553, 3.777, 0.89], [3.777, 3.777, 1.78], [3.777, 6.294, 1.78], [3.777, 1.259, 1.78], [6.294, 3.777, 1.78], [6.294, 6.294, 1.78], [6.294, 1.259, 1.78], [1.259, 3.777, 1.78], [1.259, 6.294, 1.78], [1.259, 1.259, 1.78], [3.777, 5.036, 2.67], [3.777, 7.553, 2.67], [3.777, 2.518, 2.67], [6.294, 5.036, 2.67], [6.294, 7.553, 2.67], [6.294, 2.518, 2.67], [1.259, 5.036, 2.67], [1.259, 7.553, 2.67], [1.259, 2.518, 2.67], [5.036, 2.518, 3.561], [5.036, 5.036, 3.561], [5.036, 0.0, 3.561], [7.553, 2.518, 3.561], [7.553, 5.036, 3.561], [7.553, 0.0, 3.561], [2.518, 2.518, 3.561], [2.518, 5.036, 3.561], [2.518, 0.0, 3.561], [5.03, 1.257, 4.44], [0.024, 1.256, 4.438], [2.509, 1.253, 4.444], [2.52, 3.772, 4.45], [7.549, 3.769, 4.449], [5.039, 3.769, 4.448], [5.035, 6.301, 4.454], [-0.005, 6.301, 4.457], [2.523, 6.304, 4.46], [6.339, 1.256, 5.284], [3.724, 1.248, 5.321], [1.251, 3.784, 5.33], [3.795, 3.766, 5.332], [6.281, 6.31, 5.344], [6.28, 3.759, 5.343], [3.786, 6.314, 5.358], [1.262, 6.298, 5.35], [1.279, 1.248, 5.372], [6.294, 0.044, 6.2], [3.78, 5.027, 6.206], [6.297, 2.468, 6.216], [1.252, 5.036, 6.222], [6.299, 5.039, 6.229], [3.777, 2.455, 6.251], [1.265, 2.512, 6.255], [3.761, 0.031, 6.269], [1.272, 7.536, 6.287], [2.535, 2.748, 6.993], [5.042, 0.407, 7.011], [5.043, 2.064, 7.049], [2.535, 5.06, 7.055], [5.033, 5.013, 7.061], [7.535, -0.005, 7.079], [7.54, 5.032, 7.093], [7.544, 2.512, 7.094], [2.534, 7.441, 7.277], [2.589, 3.783, 7.844], [7.502, 6.283, 7.916], [2.578, 6.142, 7.921], [7.509, 3.766, 7.907], [7.534, 1.264, 7.915], [5.015, 4.934, 8.256], [5.13, 0.036, 8.329], [2.542, 0.799, 8.347], [5.074, 2.348, 8.4], [5.289, 1.168, 9.092], [2.362, 0.805, 9.845], [0.885, 5.908, 10.432], [6.009, 4.507, 10.519], [0.951, 1.629, 10.613], [1.767, 4.55, 10.642], [5.51, 0.888, 10.675], [4.691, 5.486, 10.773], [2.742, 6.421, 11.028], [0.972, 7.464, 11.024], [2.738, 2.641, 11.053], [6.556, 6.379, 11.079], [6.574, 2.697, 11.129], [3.708, 0.839, 11.106], [0.007, 4.592, 11.156], [4.712, 3.632, 11.244], [3.303, 4.564, 11.36], [7.107, 0.827, 11.398], [0.937, 3.153, 11.409], [4.722, 7.084, 11.42], [3.285, 1.709, 12.682], [1.839, 6.962, 12.697], [5.604, 3.137, 12.762], [7.049, 5.511, 12.77], [2.792, 5.524, 12.973], [1.86, 2.676, 12.977], [6.596, 1.73, 12.993], [5.626, 6.481, 13.001], [3.772, 3.659, 13.339], [3.762, 7.435, 13.352], [7.548, 3.656, 13.36], [7.549, 7.442, 13.374], [5.721, 4.668, 13.776], [1.954, 0.888, 13.75], [1.004, 5.624, 13.755], [4.759, 1.826, 13.774], [1.96, 4.231, 13.961], [5.732, 0.452, 13.982], [0.574, 1.845, 13.976], [4.326, 5.62, 13.975], [6.746, 4.274, 15.242], [2.98, 0.5, 15.229], [0.61, 6.636, 15.234], [4.38, 2.866, 15.234], [0.172, 2.88, 15.442], [3.944, 6.658, 15.449], [2.992, 3.843, 15.441], [6.765, 0.056, 15.453], [1.152, 1.038, 15.842], [4.922, 4.819, 15.852], [1.151, 4.811, 15.84], [4.931, 1.047, 15.863], [6.864, 5.802, 16.254], [3.087, 2.02, 16.254], [2.131, 6.752, 16.255], [5.902, 2.982, 16.261], [3.099, 5.361, 16.473], [6.884, 1.588, 16.462], [1.697, 2.989, 16.465], [5.466, 6.765, 16.483], [0.348, 5.412, 17.721], [4.128, 1.642, 17.739], [1.751, 0.238, 17.729], [5.518, 4.028, 17.736], [1.32, 4.038, 17.915], [5.076, 0.25, 17.941], [4.134, 4.98, 17.939], [0.362, 1.196, 17.915]]}, "structure_relaxed_in_r2scan": {"lattice_angstrom": [[7.553, 0.0, 0.0], [0.0, 7.553, 0.0], [0.582, -0.718, 31.356]], "species": ["Fe", "Fe", "Fe", "Fe", "B", "B", "B", "B", "B", "B", "B", "B", "B", "B", "B", "B", "B", "B", "Fe", "B", "Fe", "B", "Fe", "Fe", "B", "B", "B", "B", "B", "B", "B", "O", "O", "O", "O", "O", "O", "O", "O", "O", "C", "C", "C", "C", "C", "C", "C", "C", "C", "C", "C", "C", "C", "C", "C", "C", "C", "C", "C", "C", "C", "C", "C", "C", "C", "C", "C", "C", "C", "C", "C", "C", "C", "C", "C", "C", "C", "C", "C", "C", "C", "C", "C", "C", "C", "C", "C", "C", "C", "C", "C", "C", "C", "C", "C", "C", "C", "C", "C", "C", "C", "C", "C", "C", "C", "C", "C", "C", "C", "C", "C", "C", "C", "C", "C", "C", "C", "C", "C", "C", "C", "C", "C", "C", "C", "C", "C", "C", "C", "C", "C", "C", "C", "C", "C", "C", "C", "C", "C", "C", "C", "C", "C", "C", "C", "C", "C", "C", "C", "C", "C", "C", "C", "C", "C", "C", "C", "C", "C", "C", "C", "C", "C", "C", "C", "C", "C", "C", "C", "C", "C", "C", "C", "C", "C", "C", "C", "C", "C", "C", "C", "C", "C", "C", "C", "C", "C", "C", "C", "C", "C", "C", "C", "O", "O", "O", "O", "O", "O", "O", "O", "O", "B", "B", "B", "B", "B", "B", "B", "B", "Fe", "B", "Fe", "Fe", "Fe", "B", "B", "B", "B", "B", "B", "B", "B", "B", "B", "B", "B", "B", "B", "B", "Fe", "Fe", "Fe", "Fe", "B", "B", "B", "B", "B", "B", "B", "B", "B", "B", "B", "B", "B", "B", "B", "B", "Fe", "Fe", "Fe", "Fe", "B", "B", "B", "B", "B", "B", "B", "B", "B", "B", "B", "B", "B", "B", "B", "B"], "cartesian_positions_angstrom": [[5.56, 2.938, -12.897], [1.787, 2.923, -12.896], [1.777, 6.682, -12.834], [5.572, 6.714, -12.804], [7.456, 0.096, -12.46], [2.737, 1.04, -12.491], [6.499, 4.836, -12.45], [3.68, 3.863, -12.45], [7.497, 3.416, -12.265], [6.022, 1.118, -12.211], [2.263, 4.846, -12.16], [3.712, 7.164, -12.222], [0.777, 7.041, -10.809], [6.1, 5.726, -10.757], [2.167, 1.995, -10.877], [4.63, 3.38, -10.809], [4.695, 6.694, -10.72], [1.832, 5.766, -10.679], [6.534, 3.853, -10.672], [0.8, 2.933, -10.702], [6.554, 0.179, -10.612], [5.568, 1.945, -10.52], [2.808, 3.851, -10.575], [2.822, 0.18, -10.604], [0.757, 1.16, -10.32], [3.775, 1.962, -10.21], [4.803, 4.901, -9.909], [0.065, 5.563, -9.823], [4.657, 0.52, -9.636], [7.049, 2.132, -9.584], [2.353, 6.138, -9.073], [2.109, 7.356, -8.445], [4.999, 4.94, -8.444], [0.033, 5.193, -8.411], [2.571, 5.025, -8.302], [4.508, 0.092, -8.27], [6.812, 2.512, -8.206], [1.414, 2.51, -7.884], [6.685, 7.52, -7.836], [3.712, 2.54, -7.824], [5.331, 0.023, -7.222], [0.163, 2.505, -7.182], [5.058, 5.014, -7.185], [1.927, 7.51, -7.091], [0.444, 5.078, -7.105], [2.502, 2.509, -7.044], [2.083, 5.035, -7.016], [4.828, 2.517, -7.025], [0.209, 7.549, -6.894], [5.09, 6.289, -6.357], [5.038, 3.781, -6.313], [5.082, 1.263, -6.281], [0.055, 3.779, -6.289], [2.459, 1.222, -6.247], [2.395, 6.297, -6.225], [2.474, 3.784, -6.198], [0.054, 1.28, -6.173], [0.068, 6.28, -6.144], [3.761, 6.312, -5.427], [6.307, 3.783, -5.405], [3.771, 1.199, -5.386], [3.762, 3.804, -5.361], [6.306, 6.27, -5.364], [6.307, 1.289, -5.351], [1.25, 3.752, -5.294], [1.265, 1.284, -5.276], [1.253, 6.285, -5.229], [3.777, 7.54, -4.479], [3.778, 5.049, -4.483], [3.776, 2.51, -4.48], [6.291, 5.028, -4.473], [6.298, 2.53, -4.468], [6.295, 0.0, -4.467], [1.262, 2.519, -4.413], [1.258, 5.023, -4.407], [1.261, 0.006, -4.405], [0.0, 0.0, -3.561], [0.0, 2.518, -3.561], [0.0, 5.036, -3.561], [2.518, 0.0, -3.561], [2.518, 2.518, -3.561], [2.518, 5.036, -3.561], [5.036, 0.0, -3.561], [5.036, 2.518, -3.561], [5.036, 5.036, -3.561], [0.0, 1.259, -2.67], [0.0, 3.777, -2.67], [0.0, 6.294, -2.67], [2.518, 1.259, -2.67], [2.518, 3.777, -2.67], [2.518, 6.294, -2.67], [5.036, 1.259, -2.67], [5.036, 3.777, -2.67], [5.036, 6.294, -2.67], [1.259, 6.294, -1.78], [1.259, 1.259, -1.78], [1.259, 3.777, -1.78], [3.777, 6.294, -1.78], [3.777, 1.259, -1.78], [3.777, 3.777, -1.78], [6.294, 6.294, -1.78], [6.294, 1.259, -1.78], [6.294, 3.777, -1.78], [1.259, 7.553, -0.89], [1.259, 2.518, -0.89], [1.259, 5.036, -0.89], [3.777, 7.553, -0.89], [3.777, 2.518, -0.89], [3.777, 5.036, -0.89], [6.294, 7.553, -0.89], [6.294, 2.518, -0.89], [6.294, 5.036, -0.89], [2.518, 5.036, 0.0], [2.518, 0.0, 0.0], [2.518, 2.518, 0.0], [5.036, 5.036, 0.0], [5.036, 0.0, 0.0], [5.036, 2.518, 0.0], [7.553, 5.036, 0.0], [7.553, 0.0, 0.0], [7.553, 2.518, 0.0], [2.518, 6.294, 0.89], [2.518, 1.259, 0.89], [2.518, 3.777, 0.89], [5.036, 6.294, 0.89], [5.036, 1.259, 0.89], [5.036, 3.777, 0.89], [7.553, 6.294, 0.89], [7.553, 1.259, 0.89], [7.553, 3.777, 0.89], [3.777, 3.777, 1.78], [3.777, 6.294, 1.78], [3.777, 1.259, 1.78], [6.294, 3.777, 1.78], [6.294, 6.294, 1.78], [6.294, 1.259, 1.78], [1.259, 3.777, 1.78], [1.259, 6.294, 1.78], [1.259, 1.259, 1.78], [3.777, 5.036, 2.67], [3.777, 7.553, 2.67], [3.777, 2.518, 2.67], [6.294, 5.036, 2.67], [6.294, 7.553, 2.67], [6.294, 2.518, 2.67], [1.259, 5.036, 2.67], [1.259, 7.553, 2.67], [1.259, 2.518, 2.67], [5.036, 2.518, 3.561], [5.036, 5.036, 3.561], [5.036, 0.0, 3.561], [7.553, 2.518, 3.561], [7.553, 5.036, 3.561], [7.553, 0.0, 3.561], [2.518, 2.518, 3.561], [2.518, 5.036, 3.561], [2.518, 0.0, 3.561], [5.027, 1.256, 4.447], [0.018, 1.257, 4.441], [2.508, 1.255, 4.448], [2.518, 3.77, 4.447], [7.541, 3.773, 4.448], [5.039, 3.772, 4.445], [5.034, 6.302, 4.456], [0.002, 6.301, 4.455], [2.52, 6.302, 4.463], [6.331, 1.259, 5.29], [3.721, 1.246, 5.335], [1.244, 3.781, 5.323], [3.798, 3.762, 5.331], [6.285, 6.301, 5.342], [6.276, 3.758, 5.346], [3.785, 6.311, 5.358], [1.261, 6.298, 5.355], [1.278, 1.255, 5.37], [6.298, 0.036, 6.202], [3.78, 5.027, 6.202], [6.293, 2.472, 6.224], [1.25, 5.028, 6.221], [6.296, 5.029, 6.225], [3.767, 2.474, 6.251], [1.269, 2.53, 6.249], [3.765, 0.025, 6.288], [1.268, 7.54, 6.296], [2.526, 2.701, 7.039], [5.048, 0.408, 7.019], [5.038, 2.053, 7.059], [2.531, 5.016, 7.066], [5.031, 4.999, 7.068], [7.538, 0.0, 7.087], [7.539, 5.026, 7.09], [7.541, 2.516, 7.089], [2.527, 7.422, 7.308], [2.573, 3.808, 7.848], [7.5, 6.288, 7.905], [2.573, 6.122, 7.903], [7.494, 3.769, 7.904], [7.528, 1.26, 7.916], [5.026, 4.911, 8.255], [5.132, 0.021, 8.331], [2.536, 0.739, 8.394], [5.076, 2.316, 8.414], [5.273, 1.136, 9.124], [2.33, 0.787, 9.883], [0.943, 5.882, 10.48], [6.044, 4.486, 10.577], [0.979, 1.62, 10.717], [1.796, 4.531, 10.763], [5.566, 0.863, 10.728], [4.747, 5.456, 10.877], [2.779, 6.406, 11.217], [0.998, 7.478, 10.947], [2.781, 2.645, 11.249], [6.573, 6.383, 11.241], [6.622, 2.693, 11.287], [3.689, 0.827, 11.125], [0.059, 4.571, 11.204], [4.742, 3.564, 11.231], [3.375, 4.532, 11.453], [7.17, 0.811, 11.526], [0.964, 3.16, 11.545], [4.727, 7.095, 11.481], [3.293, 1.646, 12.816], [1.826, 6.918, 12.836], [5.607, 3.101, 12.89], [7.071, 5.459, 12.9], [2.821, 5.485, 13.11], [1.868, 2.652, 13.114], [6.62, 1.687, 13.108], [5.638, 6.451, 13.119], [3.755, 3.597, 13.501], [3.747, 7.368, 13.512], [7.53, 3.589, 13.541], [7.517, 7.36, 13.552], [5.718, 4.584, 13.922], [1.939, 0.809, 13.903], [0.981, 5.566, 13.909], [4.738, 1.774, 13.906], [1.96, 4.2, 14.091], [5.73, 0.425, 14.098], [0.59, 1.793, 14.108], [4.357, 5.572, 14.092], [6.769, 4.227, 15.391], [2.996, 0.449, 15.375], [0.617, 6.606, 15.386], [4.387, 2.832, 15.376], [0.224, 2.852, 15.572], [3.996, 6.626, 15.576], [3.015, 3.838, 15.561], [6.787, 0.053, 15.581], [1.176, 1.007, 15.994], [4.948, 4.789, 16.006], [1.174, 4.788, 16.01], [4.949, 1.013, 15.995], [6.888, 5.743, 16.446], [3.114, 1.965, 16.422], [2.13, 6.724, 16.436], [5.904, 2.951, 16.436], [3.128, 5.348, 16.627], [6.906, 1.576, 16.612], [1.741, 2.966, 16.613], [5.516, 6.747, 16.635], [0.386, 5.372, 17.91], [4.17, 1.619, 17.894], [1.764, 0.217, 17.9], [5.544, 4.015, 17.912], [1.382, 4.023, 18.078], [5.145, 0.253, 18.085], [4.175, 4.97, 18.092], [0.407, 1.208, 18.065]]}}], "run_times": ["structure search with the learned potential PET-MAD, 3 runs (270 to 329 atoms): 2,779 to 2,858 s each on 16 vCPUs (AMD EPYC).", "r²SCAN relaxation in our DFT code (270 atoms): 709 s on 16 vCPUs (Intel Xeon).", "r²SCAN single point in our DFT code (270 atoms): 1,300 s on 16 vCPUs (Intel Xeon)."]}